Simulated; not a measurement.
{"formula": "HoAl2", "space_group": "Fd-3m", "property": "Bader charges", "method": {"name": "r²SCAN, with Bader's analysis of the density", "program": "our DFT code", "known_error": "In our tests on ten compounds of lanthanides with 4f in the core, our DFT code's charge on the lanthanide was 0.03 to 0.08 e higher than VASP's, and no other element's differed by more."}, "notes": ["A Bader charge is not an oxidation state: in a salt it's usually smaller, and in an alloy it also counts how the atoms share the space.", "Our own script averages the atoms' charges, and gives any maximum of the density on a bond between two like atoms of a non-metal or metalloid to those atoms.", "Electrons between the atoms, as in an electride, count as an atom's unless the density has a maximum there.", "The remaining notes are on the crystal's structure and ground state.", "Ho is calculated as trivalent, with its 4f electrons held in the core, so their moment and levels are left out. Its PAW file is pslibrary's, regenerated with an added f projector that was set by agreement with VASP."], "caution": "The crystal's structure or ground state is in some doubt; see the notes after the results.", "structure": {"origin_choice": 2, "cell": {"a": 7.802}, "sites": [["Ho", "8a", 0.125, 0.125, 0.125], ["Al", "16d", 0.5, 0.5, 0.5]], "relaxed_in": "r²SCAN", "starting_structure": "a calculated one from the Materials Project"}, "values": {"mean_charges_e": {"Ho": 1.26, "Al": -0.63}, "mean_basin_volumes_Å3": {"Ho": 18.0, "Al": 20.7}}, "ground_state": {"method": "r²SCAN", "program": "our DFT code", "energy_above_hull_meV_per_atom": 0, "magnetic_order_without_4f_moments": "none"}, "notes_on_the_results": {"notes": ["The remaining notes are on the crystal's structure and ground state.", "Learned potentials relaxed some other structures of this formula and put them higher, and DFT didn't calculate them, so one may still be lower."]}, "run_times": {"this_property": ["Our DFT code, r²SCAN single point with Bader charges (6 atoms, 9×9×9 k-mesh): 10 s on 4 vCPUs (AMD EPYC)."]}}